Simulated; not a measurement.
{"formula": "TlTaS3", "space_group": "Pnma", "property": "point defect", "of": {"defect": "V on Ta's site"}, "method": {"name": "DD-RSH-CAM supercell at one k-point, with the atoms held where r²SCAN left them after a search in PBEsol, and corrected for its size", "program": "VASP 6.6.1, with our DFT code for the band gap and the permittivities, and pydefect 0.10.1 for the correction", "known_error": "Only four levels of V to Ni in semiconductors were checked, which were 0.5 eV from measured ones on average and up to 1.2."}, "notes": ["Charges from +2 to −2 were calculated, in a supercell of 60 atoms whose images lie 10.0 Å apart. There, at one mean-value k-point, away from Γ, VASP relaxed 25 defect structures with PBEsol, and then, with r²SCAN, the best at each charge that the defect held. A relaxation stops, often at its first step in the second functional, once it is predicted to gain under 4 meV more in the first or 8 meV in the second, and that gain is counted. One that runs out of steps may have up to 50 meV left. The size correction (after Kumagai and Oba) uses a static permittivity of 20 to over 200 by axis.", "Where V has a partly filled d or f shell, its levels are less sure, since its structures and spins come from semilocal functionals, and a hybrid too can misplace such a shell.", "An electron that might trap itself beside it wasn't sought. Only the nearest neighbours are listed, so longer bonds may be left out."], "caution": "Some of these results are doubtful; see the notes after them.", "structure": {"cell": {"a": 9.34, "b": 3.519, "c": 14.456}, "sites": [["Tl", "4c", 0.0253, 0.25, 0.1726], ["Ta", "4c", 0.3389, 0.25, 0.9305], ["S", "4c", 0.2461, 0.25, 0.7875], ["S", "4c", 0.3082, 0.25, 0.5], ["S", "4c", 0.479, 0.25, 0.0982]], "relaxed_in": "r²SCAN", "starting_structure": "a measured one from the Crystallography Open Database"}, "values": {"host_band_gap_eV": 1.16}, "ground_state": {"method": "r²SCAN", "program": "our DFT code", "energy_above_hull_meV_per_atom": 0, "magnetic_order": "none"}, "notes_on_the_results": {"notes": ["VASP then ran DD-RSH-CAM on seven of the defect's structures and on the perfect cell, with the atoms held. Those are the states that were stable in r²SCAN or might become so, with any other spin that lay lowest in PBEsol but that neither of the two could hold, and the hybrid hasn't tested any other charge. The valence-band top is the perfect cell's highest level, moved by r²SCAN's step from its k-point to the true top, and the gap of 1.2 eV is DD-RSH-CAM's by our DFT code. These values leave out spin–orbit coupling, which hardly changes the ground state's gap. DD-RSH-CAM's share of exact exchange falls from 100% at short range to 11% at long range, which is the inverse of the crystal's electronic permittivity, and is half way between at 0.4 Å. Where a band edge is made of d levels whose shell isn't full, DD-RSH-CAM's gap can be far too wide: by 1 to 3 eV in the monoxides from MnO to NiO (Liu et al., 2020, J. Phys.: Condens. Matter 32, 015502). In our tests it is 0.7 eV too wide in TiO₂, whose shell is empty, and in LiCoO₂, whose cobalt has no moment, it is 6.5 eV where HSE06 gives 4.2.", "As the Fermi level rises through the gap, the defect's charge seems to go from +1 to −1. (+1/−1) isn't settled: at a charge of 0, a further electron may well be held like the one before it, but this method can't show by how much. Whatever that state's energy, the charges +1 and −1 cross 0.73 eV above the valence-band top and 0.43 eV below the conduction-band bottom, so the donor level is at least that deep. The charge of −1 may not be stable at all, since the state at a charge of 0 may lie lower.", "Counting from the valence-band top, the study from r²SCAN's energies, in HSE06's gap of 1.1 eV, has (+2/0) at 0.41 eV; (0/−1) at 0.51 eV. That puts (+2/0) 0.69 eV and (0/−1) 0.58 eV below HSE06's conduction-band bottom.", "At a charge of −1, with one unpaired electron and 78% of the atoms' spin on one V, it has 5 S at 2.12 to 2.48 Å, where Ta had 5 S at 2.24 to 2.48 Å. At a charge of +1, with one unpaired electron and 80% of the atoms' spin on one V, it has 6 S at 2.27 to 2.64 Å, where Ta had 5 S at 2.24 to 2.48 Å, and lies 0.6 Å off the site, and one S atom has moved 1.0 Å off its site, and two S have formed a bond of 2.05 Å.", "At a charge of +1, DD-RSH-CAM leaves a force of 1.0 eV/Å, net of any in the perfect cell, on an atom, so that state might gain up to some tenths of an eV by relaxing.", "These further numbers aren't settled. By DD-RSH-CAM's own states, at +2, +1, 0, −1 and −2, (+1/0) lies 0.57 eV inside the conduction band.", "The remaining notes are on the crystal's structure and ground state.", "Without spin–orbit coupling, a narrow gap in r²SCAN of a compound of Sb, Te, Hg or Tl can be too wide as well as too narrow."]}, "run_times": {"this_property": ["Our DFT code, r²SCAN DFPT permittivity and Born charges with their ground state (20 atoms, 84 k-points, 384-point k-mesh for the density and further k-points of its own for the field's response): 3.4 min on 16 vCPUs (AMD EPYC).", "Our DFT code, RPA@r²SCAN dielectric matrix at one q-point with its ground state (20 atoms, 3 k-points, 1,982 empty bands, 150 eV screening cutoff): 1.9 min on 16 vCPUs (Intel Xeon).", "Our DFT code, DD-RSH-CAM single point, 2 runs (20 atoms, 32 k-points): 64 s to 1.7 min each on 32 vCPUs (AMD EPYC).", "Our DFT code, DD-RSH-CAM's screened stand-in single point with band energies (20 atoms, 32 k-points, bands at 3 k-points): 2.8 min on 32 vCPUs (AMD EPYC).", "Our DFT code, r²SCAN single point (20 atoms, 20 k-points): 9 s on 4 vCPUs (AMD EPYC).", "Our DFT code, r²SCAN single point (20 atoms, 84 k-points): 19 s on 4 vCPUs (AMD EPYC).", "Our DFT code, HSE06 single point with band energies (20 atoms, 32 k-points, bands at 3 k-points): 2.1 min on 32 vCPUs (AMD EPYC).", "Our DFT code, HSE06 single point (20 atoms, 32 k-points): 93 s on 32 vCPUs (AMD EPYC).", "Our DFT code, r²SCAN single point with band energies (20 atoms, 48 k-points, bands at 4 k-points): 17 s on 4 vCPUs (AMD EPYC).", "Our DFT code, r²SCAN DFPT Γ-point phonons, permittivity and Born charges with their ground state (20 atoms, 84 k-points, 384-point k-mesh for the density and further k-points of its own for the field's response): 4.6 min on 16 vCPUs (AMD EPYC).", "Our DFT code, r²SCAN DFPT Γ-point phonons with their ground state (20 atoms, 330 k-points): 4.2 min on 16 vCPUs (AMD EPYC).", "pydefect, finite-size charge corrections, 37 runs: 2 to 14 s each on 4 vCPUs, summing to 2.9 min.", "Its runs, timed or not, include those on the perfect crystal, and the semilocal search for the defect's structures."]}}